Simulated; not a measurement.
{"formula": "Mg3CdTe4", "space_group": "P-43m", "property": "point defect", "of": {"defect": "Nd on Cd's site"}, "method": {"name": "HSE06 supercell at one k-point, with the atoms relaxed from where r²SCAN+rVV10 left them after a search in PBEsol, and corrected for its size, with r²SCAN+rVV10's changes of energy in a larger supercell of 96 atoms, with the 4f electrons of Nd held in the core, as many as Nd³⁺ has", "program": "VASP 6.6.1, with our DFT code for the band gap and the permittivities, and pydefect 0.10.1 for the correction", "known_error": "This sort of defect wasn't checked systematically, but donors' levels deeper than 0.1 eV were 0.3 eV from measured ones on average, and anion vacancies' 0.5 eV; any level at which the 4f shell of Nd gains or loses an electron is missing, and so is any charge that needs one; those tests had no larger supercell and no relaxation in the hybrid."}, "notes": ["Charges from +1 to −3 were calculated, in a supercell of 48 atoms whose images lie 11.2 Å apart. There, at one mean-value k-point, away from Γ, VASP relaxed 17 defect structures with PBEsol, and then, with r²SCAN+rVV10, the best at each charge that the defect held. A relaxation stops, often at its first step in the second functional, once it is predicted to gain under 4 meV more in the first or 8 meV in the second, and that gain is counted. One that runs out of steps may have up to 50 meV left. The size correction (after Kumagai and Oba) uses a static permittivity of 7.9.", "The 4f electrons of Nd are held in the core, so any band edge, level or trapping that they would bring is left out.", "Only the nearest neighbours are listed, so longer bonds may be left out.", "The remaining notes are on the crystal's structure and ground state.", "The gap in r²SCAN+rVV10 is typically 20 to 30% too narrow, by our tests.", "With spin–orbit coupling a gap in r²SCAN+rVV10 is usually too narrow, so it needn't be nearer the real one than the gap without."], "caution": "Some of these results are doubtful; see the notes after them.", "structure": {"cell": {"a": 6.458}, "sites": [["Mg", "3c", 0, 0.5, 0.5], ["Cd", "1a", 0, 0, 0], ["Te", "4e", 0.253, 0.253, 0.253]], "relaxed_in": "r²SCAN+rVV10", "starting_structure": "an ordered model of a disordered alloy, made by putting other elements into a structure from the Materials Project or the Crystallography Open Database and relaxing it with the learned potential PET-OMat"}, "values": {"host_band_gap_eV": 2.75, "stable_charges": [1, 0], "further_charges_may_be_stable": true, "transition_levels": [{"charges": "+1/0", "above_valence_band_eV": 2.71, "below_conduction_band_eV": 0.04, "kind": "shallow donor"}]}, "ground_state": {"method": "r²SCAN+rVV10", "program": "our DFT code", "energy_above_hull_meV_per_atom": 2, "magnetic_order": "none"}, "notes_on_the_results": {"notes": ["VASP then relaxed the perfect cell and six of the defect's structures in HSE06, on the same lattice but without dispersion forces. The perfect cell's atoms hardly moved. The valence-band top is the perfect cell's highest level, moved by r²SCAN's step from its k-point to the true top, and the gap of 2.8 eV is HSE06's by our DFT code. These values leave out spin–orbit coupling, which narrows the ground state's gap by 0.26 eV.", "With r²SCAN+rVV10, VASP also relaxed the states that are stable or nearly so in a larger supercell, of 96 atoms whose images lie 15.8 Å apart, and corrected them likewise. That changed their energies by −0.03 eV at +1 and 0.00 eV at 0. HSE06 wasn't run in that cell, and its energies at those charges are given the same changes.", "As the Fermi level rises through the gap, the defect's charge goes from +1 to 0. (+1/0) is shallow: no deeper state of its electron was found, and a hydrogen-like model with a calculated band mass of 0.2 free-electron masses binds it by roughly 0.043 eV. No negative state was found to be stable in the gap (but no starting structure put a second electron into the first one's distortion).", "Counting from the valence-band top, the study from r²SCAN+rVV10's energies, in the same gap, has (+1/0) at 2.49 eV. That study's energy at a charge of 0 isn't plain r²SCAN's, whose self-interaction tends to spread a carrier. The trapped electron's energy is taken from its orbital, as calculated in the same structure without that carrier.", "At a charge of +1, it has 4 Te at 3.00 Å, where Cd had 4 Te at 2.83 Å.", "At a charge of −1 it can rearrange, but the best such structure that was found misses being stable by 0.28 eV where it comes nearest: it has 4 Te at 2.97 to 3.21 Å and 2 Mg at 3.56 Å, where Cd had 4 Te at 2.83 Å, and lies 0.5 Å off the site, and 3 Mg atoms have moved 0.6 to 0.8 Å towards the defect's site.", "The defect's own relaxation in HSE06 gained 0.01 eV at +1, 0.01 eV at 0, 0.01 eV at −1, 0.01 eV at −2 and 0.01 eV at −3.", "A shallow level's depth isn't the hybrid's own, since the model takes its mass and permittivity from the study in r²SCAN. HSE06 often makes so wide a gap too narrow, by a few tenths of an eV or, in the widest, by over 2 eV, so levels may lie further from one edge or both than is given, and one just inside the true gap may be missed."]}, "run_times": {"this_property": ["Our DFT code, r²SCAN single point, 2 runs (8 atoms): 12 s (32 k-points) and 12 s (128 k-points) on 4 vCPUs (Intel Xeon).", "Our DFT code, r²SCAN single point with band energies, 3 runs (8 atoms): from 7 s (5×5×5 k-mesh, bands at 4 k-points) to 13 s (32 k-points, bands at 19 k-points) on 4 vCPUs (Intel Xeon), summing to 28 s.", "Our DFT code, HSE06 single point (8 atoms, 32 k-points): 16 s on 16 vCPUs (AMD EPYC).", "Our DFT code, r²SCAN DFPT Γ-point phonons, permittivity and Born charges with their ground state (8 atoms, 54 k-points, further k-points of its own for the field's response): 99 s on 4 vCPUs (Intel Xeon 6975P-C).", "pydefect, finite-size charge corrections, 30 runs: 2 to 4 s each on 4 vCPUs, summing to 77 s.", "Its runs, timed or not, include those on the perfect crystal, and the semilocal search for the defect's structures."]}}